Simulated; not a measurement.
{"material": "amorphous SiO₂/largely crystalline HfO₂ with an oxide layer of 75% Ba and 25% Yb", "family": "dipole layers between amorphous silica and largely crystalline hafnia", "design": {"dopant": "Yb", "codopant": "Ba", "share": 75}, "added_cations_1e14_per_cm2": {"Ba": 5.44, "Yb": 1.81}, "method": "Learned potentials made this structure. NEP89 quenched the two films, and PET-MAD relaxed them, and then, with every mass set to 25 u, melted the middle of the stack at 5000 K, held it at 3200 K for 4.5 ps, cooled it to 1400 K in 9 ps and then to 100 K, and relaxed it. r²SCAN in VASP at 420 eV (PAW, Γ point, dipole correction) then relaxed it for up to 12 steps, towards 0.12 eV/Å. Atoms tagged 0 stayed where the potentials put them, and those tagged 2 moved as one body. A threshold shift is the vacuum step of a blank, which is the same stack with a layer of HfO₂, less this stack's. The learned potential is poor for open 4f shells, so it melted Lu in place of Yb, and only the DFT relaxation tells the two apart. There Yb is trivalent, with its 4f electrons held in the core, so their levels are left out of the gap. Our DFT code has no PAW file of Eu, Gd or Yb with 4f in the core, so VASP calculated these cells. The undoped ones are our DFT code's.", "check_against_measurements": "This method missed its check: for six elements, differences between mean shifts were 0.32 V off, where 0.25 was allowed and predicting no change gives 0.44. That supports a large change's direction, and not its size. The other quantities are unchecked. No measured shift was compared for Ba. No measured shift was compared for Yb.", "limits": "There is no silicon channel, gate metal or fixed charge, and the layer was put at the interface by hand. The potentials have no explicit long-range electrostatics. PET-MAD's energies favour large dipoles more than r²SCAN's do, so it probably exaggerates differences between layers. The slab's free faces can set its gap. The melt's height is fixed by an assumed volume for each oxide, which the added thickness mostly repeats.", "note": "This is one small glass. Its step scatters from glass to glass by 0.6 to 1.2 V, depending on the layer, so only the mean of many is a prediction. A state's shares are of its weight inside VASP's PAW spheres, and another division would give other shares.", "zero_of_the_shifts": "The blank only adds HfO₂ to HfO₂, which should shift nothing, yet its vacuum step lies 0.26 ± 0.05 V from that of the stack with no layer, for an unknown cause. So the zero of these shifts is unsure by about that much, and those from the blank were mostly more negative than the measured ones.", "threshold_shift_of_all_cells_V": {"mean": -1.179, "standard_error": 0.086, "cells": 127, "mean_from_the_stack_with_no_layer": -0.911}, "r2SCAN": {"vacuum_step_hafnia_less_silica_eV": 1.322, "slab_gap_eV": 2.977, "highest_filled_state_shares": {"O": 0.92, "Si": 0.0, "Hf": 0.05, "Yb": 0.03, "Ba": 0.01}, "lowest_empty_state_shares": {"O": 0.59, "Si": 0.36, "Hf": 0.0, "Yb": 0.01, "Ba": 0.04}, "threshold_shift_V": -2.238, "largest_force_left_eV_per_angstrom": 0.112, "dopants": {"Ba": {"effective_coordination_number": 4.71, "oxygen_bond_angstrom": 2.643, "share_of_its_oxygens_on_Si": 0.48, "share_of_its_oxygens_on_Hf": 0.52}, "Yb": {"effective_coordination_number": 4.72, "oxygen_bond_angstrom": 2.174, "share_of_its_oxygens_on_Si": 0.6, "share_of_its_oxygens_on_Hf": 0.4}}, "Si_O_Si_bridges": 43, "oxygens_on_one_Si": 10, "O_O_bonds": 0}, "structure_from_the_learned_potentials": {"cell_angstrom": [10.5, 10.5, 30.0], "elements": "O O O O O O O O O O Si O O Si O Si O Si Si Si O O Si O Si Si O O O O O O O O O Si Si Si Si O O O O Si Si Si Si O O O O O O Si O Si Si Si O Si Si O O O Si O O O O O O O O O Hf O O Hf O O O O Hf Hf O Hf Hf O O O O O O O Hf Hf Hf O O O Hf O O O O Hf O O O O O Hf Hf O O O O Hf O O O Hf Hf O O Hf Hf O O O Hf O Hf O O Hf Hf O Hf O Hf O O O Yb O Ba O Ba O Yb Ba O O O Ba Ba Ba O O O", "tags": "11111101011001100110110011000111111010000000110010101101010001010100000021221212222211112112111112211221111222121222221121212211222221111121221111111111111111111", "positions_angstrom": [[10.062, 4.482, 10.944], [2.706, 7.281, 13.303], [9.292, 10.018, 10.929], [1.308, 0.43, 10.147], [8.167, 3.321, 12.548], [6.635, 6.125, 16.7], [4.453, 9.65, 6.944], [9.034, 0.751, 16.259], [8.537, 1.467, 6.495], [1.749, 6.088, 15.569], [1.767, 6.1, 14.005], [7.376, 3.233, 5.182], [0.946, 4.693, 7.184], [1.86, 3.191, 13.163], [5.732, 0.194, 10.796], [6.876, 3.673, 9.106], [5.668, 2.308, 6.707], [5.875, 9.265, 11.535], [1.222, 2.047, 10.459], [7.638, 4.477, 6.223], [7.492, 4.753, 10.145], [6.962, 2.137, 9.624], [7.037, 1.801, 5.968], [3.736, 7.984, 9.003], [9.473, 10.141, 15.124], [10.34, 10.289, 9.738], [4.227, 7.091, 6.596], [0.634, 2.072, 6.776], [2.06, 8.692, 7.078], [9.643, 8.424, 12.946], [2.428, 4.746, 13.236], [0.342, 6.228, 13.16], [7.2, 9.332, 12.466], [10.208, 2.067, 11.065], [8.171, 6.335, 13.849], [10.15, 5.696, 7.208], [9.329, 6.837, 12.904], [1.544, 3.213, 7.514], [5.978, 0.838, 9.355], [6.539, 0.26, 5.591], [0.088, 8.867, 8.91], [5.784, 6.479, 8.573], [7.687, 3.846, 7.722], [4.573, 2.698, 7.833], [4.267, 7.801, 13.518], [4.958, 7.13, 9.78], [0.469, 8.68, 7.328], [9.09, 5.178, 6.083], [4.304, 6.083, 10.766], [5.279, 3.87, 8.748], [6.066, 8.131, 10.408], [10.352, 9.984, 6.552], [2.206, 2.668, 11.609], [8.796, 9.696, 12.44], [9.738, 0.863, 8.683], [9.644, 3.252, 12.052], [5.798, 6.813, 6.966], [8.987, 5.448, 10.219], [4.536, 1.378, 8.789], [9.944, 0.983, 7.082], [3.575, 8.362, 7.414], [8.962, 6.686, 11.251], [6.461, 5.6, 6.137], [0.233, 3.293, 13.269], [6.073, 9.755, 6.807], [2.468, 2.307, 14.322], [9.519, 5.755, 8.701], [6.605, 8.215, 6.655], [3.15, 3.108, 7.173], [6.627, 10.364, 8.223], [1.504, 2.949, 9.101], [10.481, 7.232, 6.811], [4.717, 1.43, 23.0], [7.945, 5.652, 19.056], [1.215, 8.151, 24.39], [1.212, 9.405, 22.807], [6.356, 0.098, 21.122], [6.463, 5.567, 23.289], [1.426, 2.619, 19.554], [1.217, 6.68, 23.002], [6.463, 4.192, 24.76], [8.211, 9.407, 22.807], [9.964, 5.568, 23.29], [4.716, 2.9, 24.391], [4.556, 7.824, 18.992], [1.041, 4.222, 20.73], [10.001, 1.561, 19.714], [4.619, 8.551, 14.872], [8.214, 6.683, 23.0], [8.836, 3.022, 18.912], [9.977, 5.413, 21.104], [1.217, 4.154, 22.81], [3.011, 7.974, 21.141], [9.946, 2.895, 21.151], [3.042, 6.628, 19.659], [1.2, 9.158, 20.615], [2.817, 1.156, 19.285], [2.966, 1.752, 24.817], [2.964, 4.193, 24.768], [2.77, 1.218, 17.275], [8.274, 4.293, 20.515], [9.96, 1.754, 24.817], [2.966, 7.004, 24.818], [8.142, 8.405, 18.564], [4.318, 2.521, 19.623], [6.489, 6.995, 18.5], [6.509, 1.172, 17.528], [6.464, 9.444, 24.765], [8.215, 1.435, 22.991], [4.714, 6.682, 22.998], [0.399, 3.122, 16.527], [9.962, 0.317, 23.29], [4.962, 4.194, 20.673], [6.463, 7.001, 24.817], [9.964, 7.003, 24.816], [4.72, 9.406, 22.805], [4.711, 4.155, 22.809], [2.964, 0.318, 23.29], [2.876, 0.099, 21.106], [9.937, 0.11, 21.201], [1.213, 1.43, 23.007], [4.779, 9.098, 20.696], [4.716, 8.151, 24.389], [8.219, 0.331, 19.27], [2.965, 9.444, 24.759], [8.214, 2.901, 24.386], [6.139, 1.33, 19.472], [6.498, 5.345, 21.232], [8.214, 4.159, 22.804], [6.469, 1.75, 24.814], [8.213, 8.152, 24.391], [9.963, 4.195, 24.761], [6.467, 0.315, 23.289], [1.536, 5.336, 19.056], [0.554, 9.96, 15.287], [7.645, 10.015, 17.337], [8.289, 9.176, 20.594], [6.542, 8.089, 20.564], [1.214, 2.903, 24.394], [4.588, 10.455, 19.169], [2.965, 5.565, 23.294], [9.959, 9.445, 24.762], [9.984, 8.138, 20.523], [2.994, 5.092, 21.171], [6.686, 7.516, 15.186], [8.435, 8.944, 15.571], [10.155, 6.852, 18.078], [6.644, 2.961, 20.508], [8.439, 3.398, 16.458], [1.779, 8.044, 18.9], [1.255, 1.416, 15.847], [3.484, 9.136, 16.956], [4.663, 5.352, 19.071], [4.509, 8.894, 12.3], [5.353, 6.608, 13.529], [5.941, 4.513, 12.486], [1.857, 6.344, 10.778], [2.668, 4.118, 17.052], [6.168, 8.719, 17.035], [9.086, 0.263, 13.617], [0.987, 0.111, 19.15]]}, "structure_after_r2SCAN": {"cell_angstrom": [10.5, 10.5, 30.0], "elements": "O O O O O O O O O O Si O O Si O Si O Si Si Si O O Si O Si Si O O O O O O O O O Si Si Si Si O O O O Si Si Si Si O O O O O O Si O Si Si Si O Si Si O O O Si O O O O O O O O O Hf O O Hf O O O O Hf Hf O Hf Hf O O O O O O O Hf Hf Hf O O O Hf O O O O Hf O O O O O Hf Hf O O O O Hf O O O Hf Hf O O Hf Hf O O O Hf O Hf O O Hf Hf O Hf O Hf O O O Yb O Ba O Ba O Yb Ba O O O Ba Ba Ba O O O", "tags": "11111101011001100110110011000111111010000000110010101101010001010100000021221212222211112112111112211221111222121222221121212211222221111121221111111111111111111", "positions_angstrom": [[10.075, 4.496, 10.929], [2.681, 7.335, 13.276], [9.256, 10.025, 10.895], [1.303, 0.433, 10.158], [8.142, 3.356, 12.466], [6.679, 6.428, 16.704], [4.453, 9.65, 6.944], [9.191, 0.963, 16.174], [8.537, 1.467, 6.495], [1.742, 6.166, 15.561], [1.744, 6.159, 14.005], [7.376, 3.233, 5.182], [0.946, 4.693, 7.184], [1.832, 3.235, 13.193], [5.741, 0.174, 10.775], [6.876, 3.673, 9.106], [5.668, 2.308, 6.707], [5.875, 9.263, 11.547], [1.222, 2.057, 10.477], [7.638, 4.477, 6.223], [7.493, 4.769, 10.12], [6.967, 2.132, 9.594], [7.037, 1.801, 5.968], [3.736, 7.984, 9.003], [9.571, 10.302, 15.062], [10.337, 10.293, 9.743], [4.227, 7.091, 6.596], [0.634, 2.072, 6.776], [2.06, 8.692, 7.078], [9.654, 8.47, 12.906], [2.376, 4.806, 13.203], [0.314, 6.267, 13.157], [7.198, 9.362, 12.481], [10.194, 2.083, 11.04], [8.121, 6.439, 13.823], [10.15, 5.696, 7.208], [9.312, 6.891, 12.896], [1.544, 3.213, 7.514], [5.978, 0.838, 9.355], [6.539, 0.26, 5.591], [0.088, 8.867, 8.91], [5.784, 6.479, 8.573], [7.687, 3.846, 7.722], [4.573, 2.698, 7.833], [4.216, 7.908, 13.545], [4.958, 7.127, 9.791], [0.469, 8.68, 7.328], [9.09, 5.178, 6.083], [4.302, 6.08, 10.772], [5.279, 3.87, 8.748], [6.073, 8.112, 10.43], [10.352, 9.984, 6.552], [2.184, 2.674, 11.641], [8.797, 9.742, 12.429], [9.738, 0.863, 8.683], [9.634, 3.265, 12.031], [5.798, 6.813, 6.966], [8.986, 5.456, 10.224], [4.536, 1.378, 8.789], [9.944, 0.983, 7.082], [3.575, 8.362, 7.414], [8.956, 6.702, 11.241], [6.461, 5.6, 6.137], [0.201, 3.321, 13.254], [6.073, 9.755, 6.807], [2.413, 2.4, 14.393], [9.519, 5.755, 8.701], [6.605, 8.215, 6.655], [3.15, 3.108, 7.173], [6.627, 10.364, 8.223], [1.504, 2.949, 9.101], [10.481, 7.232, 6.811], [4.857, 1.743, 22.946], [8.055, 5.902, 19.006], [1.355, 8.464, 24.336], [1.352, 9.718, 22.753], [6.519, 0.404, 21.073], [6.604, 5.88, 23.235], [1.598, 2.927, 19.586], [1.357, 6.993, 22.948], [6.603, 4.505, 24.706], [8.351, 9.72, 22.753], [10.104, 5.881, 23.236], [4.857, 3.212, 24.337], [4.701, 8.15, 18.973], [1.181, 4.549, 20.705], [10.163, 1.872, 19.705], [4.559, 8.714, 14.863], [8.354, 6.996, 22.946], [8.905, 3.266, 18.943], [10.104, 5.725, 21.045], [1.358, 4.467, 22.756], [3.152, 8.291, 21.106], [10.092, 3.224, 21.112], [3.187, 6.95, 19.633], [1.344, 9.476, 20.578], [2.979, 1.477, 19.286], [3.106, 2.065, 24.763], [3.104, 4.506, 24.714], [2.888, 1.537, 17.281], [8.397, 4.578, 20.515], [10.1, 2.066, 24.763], [3.107, 7.316, 24.764], [8.217, 8.684, 18.52], [4.472, 2.841, 19.577], [6.599, 7.255, 18.527], [6.688, 1.494, 17.483], [6.604, 9.756, 24.711], [8.355, 1.748, 22.937], [4.855, 6.995, 22.944], [0.454, 3.323, 16.646], [10.102, 0.63, 23.236], [5.093, 4.501, 20.646], [6.603, 7.314, 24.762], [10.105, 7.316, 24.762], [4.861, 9.719, 22.751], [4.852, 4.468, 22.755], [3.104, 0.63, 23.236], [3.015, 0.404, 21.058], [10.074, 0.429, 21.151], [1.354, 1.743, 22.953], [4.923, 9.414, 20.67], [4.856, 8.464, 24.335], [8.363, 0.607, 19.212], [3.105, 9.757, 24.704], [8.355, 3.214, 24.332], [6.31, 1.645, 19.447], [6.632, 5.647, 21.18], [8.355, 4.472, 22.75], [6.609, 2.063, 24.76], [8.354, 8.465, 24.337], [10.103, 4.508, 24.707], [6.607, 0.628, 23.235], [1.684, 5.651, 19.036], [0.644, 10.1, 15.211], [7.761, 10.298, 17.299], [8.415, 9.497, 20.563], [6.677, 8.401, 20.537], [1.355, 3.216, 24.34], [4.754, 10.786, 19.151], [3.106, 5.878, 23.24], [10.1, 9.757, 24.708], [10.12, 8.484, 20.453], [3.138, 5.42, 21.127], [6.683, 7.787, 15.192], [8.503, 9.145, 15.523], [10.281, 7.153, 18.115], [6.761, 3.264, 20.501], [8.49, 3.692, 16.589], [1.936, 8.371, 18.873], [1.212, 1.569, 16.005], [3.647, 9.501, 16.994], [4.816, 5.682, 19.05], [4.481, 8.939, 12.274], [5.341, 6.757, 13.583], [6.015, 4.69, 12.581], [1.847, 6.381, 10.835], [2.771, 4.311, 17.125], [6.264, 9.063, 16.947], [9.137, 0.36, 13.533], [1.136, 0.434, 19.105]]}, "run_times": ["melt and quench of 2 cells with the learned potential PET-MAD, 64 runs (161 atoms): 2,278 to 5,481 s each on 4 vCPUs (AMD EPYC, Intel Xeon).", "r²SCAN relaxation in VASP, 127 runs (161 atoms): 1,347 to 9,140 s each on 16 vCPUs (AMD EPYC, Intel Xeon).", "HSE06 single point in VASP, 4 runs (161 atoms): 1,898 to 2,344 s each on 16 vCPUs (AMD EPYC)."]}